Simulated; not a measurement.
{"formula": "Rb2Ag4S3", "space_group": "C2/m", "property": "band gap", "method": {"name": "HSE06, without phonons or spin–orbit coupling, but for the values that name the coupling", "program": "dft", "known_error": "In our tests on 80 compounds of Cu or Ag, HSE06 missed the measured gap by 0.35 eV on average, and was usually too narrow."}, "values": {"band_gap_eV": 0.94, "gap_type": "direct", "valence_top_at": "Γ", "conduction_bottom_at": "Γ", "least_direct_gap_eV": 0.94, "band_gap_with_spin_orbit_eV": 0.93}, "structure": {"cell": {"a": 18.093, "b": 4.3, "c": 11.851, "beta": 108.39}, "sites": [["Rb", "4i", 0.1688, 0, 0.3407], ["Rb", "4i", 0.3113, 0, 0.1581], ["Ag", "4i", 0.0841, 0, 0.5833], ["Ag", "4i", 0.0873, 0, 0.0079], ["Ag", "4i", 0.4813, 0, 0.8688], ["Ag", "4i", 0.4882, 0, 0.6258], ["S", "4i", 0.0324, 0, 0.7742], ["S", "4i", 0.347, 0, 0.8929], ["S", "4i", 0.3614, 0, 0.4596]], "relaxed_in": "r²SCAN", "starting_structure": "a calculated one from the Materials Project"}, "ground_state": {"method": "r²SCAN", "program": "dft", "energy_above_hull_meV_per_atom": 1, "band_gap_eV": 0.44, "magnetic_order": "none"}, "notes_on_the_results": {"notes": ["The gap with spin–orbit coupling is HSE06's, less the 0.01 eV that the coupling takes from the gap in r²SCAN on this structure."]}, "run_times": {"this_property": ["HSE06 single point with band energies (18 atoms, 60 k-points, bands at 2 k-points): 56 s on 32 vCPUs (AMD EPYC).", "HSE06 single point (18 atoms, 60 k-points): 3.5 min on 32 vCPUs (AMD EPYC).", "r²SCAN+SOC single point with band energies (18 atoms, 60 k-points, with a search for the band edges over many further k-points): 38 s on 16 vCPUs (AMD EPYC).", "Together these used 2.6 vCPU-hours.", "Of these, the runs added for a study of the band edges with spin–orbit coupling (methods run: r²SCAN+SOC) used 10 vCPU-minutes.", "A calculation may also rest on runs that weren't added for it."]}}